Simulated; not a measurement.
{"formula": "BaAs2S4", "space_group": "P1", "property": "refractive index and optical absorption", "method": {"name": "r²SCAN+rVV10 by independent particles, moved to HSE06's gap, without excitons, local fields, phonons or spin–orbit coupling", "program": "dft", "known_error": "In our tests on 54 crystals with direct gaps over 1.2 eV, it missed the refractive index measured below the gap by 3% on average, while Abbe numbers were about a quarter too high, and absorption near the edge was often only half the measured."}, "notes": ["The onsets share the error of HSE06's gap. In our tests on 150 semiconductors to which it gave 1 to 4 eV, HSE06 missed the measured gap by 0.3 eV on average, and was up to about 1 eV too narrow in ionic ones.", "Coordinates of k are in the reciprocal axes of the conventional cell.", "The remaining notes are on the crystal's structure and ground state.", "The gap in r²SCAN+rVV10 is typically 20 to 30% too narrow, by our tests."], "caution": "The crystal's structure or ground state is in some doubt; see the notes after the results.", "values": {"refractive_index_at_long_wavelengths": 2.46, "electronic_permittivity": 6.05, "refractive_index_at_589_nm": 2.64, "refractive_index_at_589_nm_by_polarisation": {"at 46° from c": 2.42, "nearly perpendicular to the bc plane": 2.71, "at 34° from b": 2.79}, "birefringence_at_long_wavelengths": 0.303, "birefringence_at_589_nm": 0.371, "abbe_number": null, "onset_of_direct_absorption_at_1_per_μm_eV": 2.92, "onset_above_band_gap_eV": 0.18, "onset_of_direct_absorption_at_10_per_μm_eV": 3.32, "direct_absorption_at_589_nm_per_μm": 0, "efficiency_of_an_ideal_solar_cell_0.5_μm_thick_by_direct_absorption_percent": 5.9}, "structure": {"cell": {"a": 5.778, "b": 5.642, "c": 6.16, "alpha": 102.88, "beta": 89.36, "gamma": 104.34}, "sites": [["Ba", "1a", 0, 0, 0], ["As", "1a", 0.5299, 0.319, 0.6754], ["As", "1a", 1.0403, 0.572, 0.4651], ["S", "1a", 0.1385, 0.2231, 0.55], ["S", "1a", 0.5023, 0.95, 0.747], ["S", "1a", 0.675, 0.3106, 0.3256], ["S", "1a", 1.2056, 0.5906, 0.1484]], "relaxed_in": "r²SCAN+rVV10", "starting_structure": "a calculated one from the Alexandria database"}, "ground_state": {"method": "r²SCAN+rVV10", "program": "dft", "energy_above_hull_meV_per_atom": 67, "magnetic_order": "none"}, "notes_on_the_results": {"notes": ["Every transition is moved up by 0.57 eV, which makes the least direct gap 2.75 eV, as in HSE06. That is also its band gap, to within 0.02 eV.", "The transition across r²SCAN+rVV10's least direct gap, at a point near k = (0.09, 0.47, −0.11), is weak: its Kane energy 2|p|²/m is 0.09 eV, as a mean over polarisations. The first transition at that point whose mean Kane energy is 1 eV or more lies 0.89 eV higher.", "The polarisations' onsets lie close together: their spread, from where one reaches 1 per μm to where all do, is 0.08 eV.", "Up to 10 eV, the mean ε₂, smoothed by 0.1 eV, has peaks of 8.8 at 4.8 eV and 7.5 at 7.0 eV.", "The mean index rises by 0.1744 from 656 to 486 nm, for an Abbe number of 9.4, which doesn't count, since the crystal absorbs at or near those wavelengths.", "Sunlight (AM1.5G) offers 3.7 mA/cm² above the band gap of 2.73 eV, of which a film 500 nm thick on a mirror, with no reflection at its front, absorbs 2.7. With only the radiative loss of a perfect absorber with that gap, a film's efficiency would be 5.9%.", "The remaining notes are on the crystal's structure and ground state.", "The crystal's relaxation moved far from the starting structure.", "The crystal lies 67 meV per atom above another structure of this formula, one built by analogy with a form of BaSb₂S₄, in space group P2_1/c."]}, "run_times": {"this_property": ["HSE06 single point with band energies (7 atoms, 48 k-points, bands at 10 k-points): 17 s on 16 vCPUs (AMD EPYC).", "r²SCAN+rVV10 single point with independent-particle optics (7 atoms, 96 k-points, 24-point k-mesh for the optics, 72 bands, k·p interpolation between the k-points): 37 s on 4 vCPUs (AMD EPYC).", "r²SCAN+rVV10 single point with independent-particle optics (7 atoms, 96 k-points, 1 k-point for the optics, 19 empty bands): 33 s on 4 vCPUs (AMD EPYC).", "Together these used 9.2 vCPU-minutes."]}}